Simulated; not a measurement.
{"formula": "C4H14CaN2O7", "space_group": "P-1", "property": "Bader charges", "method": {"name": "r²SCAN+rVV10, with Bader's analysis of the density", "program": "our DFT code", "known_error": "In our tests on over 100 crystals, our DFT code's and VASP's mean charges of an element differed by 0.01 e in the median, and by about 0.3 e at most, in perchlorates, where our DFT code's match a calculation with all the electrons."}, "notes": ["Sites are numbered by element in the order of the structure's list, and are given only where an element's atoms differ by 0.05 e or more.", "A Bader charge is not an oxidation state: in a salt it's usually smaller, and in an alloy it also counts how the atoms share the space.", "Our own script averages the atoms' charges, and gives any maximum of the density on a bond between two like atoms of a non-metal or metalloid to those atoms.", "The remaining notes are on the crystal's structure and ground state.", "The gap in r²SCAN+rVV10 is typically 20 to 30% too narrow, by our tests."], "caution": "The crystal's structure or ground state is in some doubt; see the notes after the results.", "values": {"mean_charges_e": {"Ca": 1.65, "C": 1.04, "O": -1.3, "N": -1.15, "H": 0.4}, "charges_of_unlike_sites_e": {"C1": 1.74, "C2": 0.34, "C3": 0.35, "C4": 1.73, "H1": 0.03, "H2": 0.02, "H3": 0.36, "H4": 0.63, "H5": 0.47, "H6": 0.03, "H7": 0.03, "H8": 0.64, "H9": 0.65, "H10": 0.64, "H11": 0.38, "H12": 0.64, "H13": 0.43, "H14": 0.64}, "mean_basin_volumes_Å3": {"Ca": 11.9, "C": 6.3, "O": 16.9, "N": 13.8, "H": 3.8}}, "structure": {"cell": {"a": 5.936, "b": 9.491, "c": 9.144, "alpha": 82.14, "beta": 88.54, "gamma": 76.95}, "sites": [["Ca", "2i", 0.2181, 0.1137, 0.3866], ["C", "2i", 0.1108, 0.8863, 0.8977], ["C", "2i", 0.0331, 0.2186, 0.0327], ["C", "2i", 0.1628, 0.4727, 0.2847], ["C", "2i", 0.4211, 0.4066, 0.3055], ["O", "2i", 0.0628, 0.9438, 0.7657], ["O", "2i", 0.1526, 0.8622, 0.4708], ["O", "2i", 0.2705, 0.9088, 0.9717], ["O", "2i", 0.4006, 0.7708, 0.2349], ["O", "2i", 0.3936, 0.056, 0.6354], ["O", "2i", 0.4412, 0.5176, 0.7484], ["O", "2i", 0.4782, 0.2792, 0.3747], ["N", "2i", -0.0237, 0.619, 0.6334], ["N", "2i", 0.2566, 0.1893, 0.1072], ["H", "2i", -0.0656, 0.3282, 0.048], ["H", "2i", 0.1296, 0.5854, 0.3099], ["H", "2i", -0.0268, 0.6097, 0.5242], ["H", "2i", 0.2033, 0.824, 0.3778], ["H", "2i", 0.1455, 0.5869, 0.668], ["H", "2i", 0.124, 0.4823, 0.1669], ["H", "2i", 0.0449, 0.2127, 0.9138], ["H", "2i", 0.2758, 0.8063, 0.5413], ["H", "2i", 0.2753, 0.0154, 0.6968], ["H", "2i", 0.3451, 0.8172, 0.134], ["H", "2i", 0.3406, 0.2698, 0.0731], ["H", "2i", 0.4379, 0.1302, 0.6879], ["H", "2i", 0.3595, 0.0992, 0.0721], ["H", "2i", 0.4601, 0.665, 0.2324]], "relaxed_in": "r²SCAN+rVV10", "starting_structure": "a measured one from the Crystallography Open Database"}, "ground_state": {"method": "r²SCAN+rVV10", "program": "our DFT code", "energy_above_hull_meV_per_atom": 76, "magnetic_order": "none"}, "notes_on_the_results": {"notes": ["The basins leave out 5% of the cell, where the density is under 0.001 electrons per bohr³.", "The remaining notes are on the crystal's structure and ground state.", "The crystal's relaxation moved far from the starting structure."]}, "run_times": {"this_property": ["Our DFT code, r²SCAN+rVV10 single point with Bader charges (56 atoms, 84 k-points): 37 s on 16 vCPUs (AMD EPYC)."]}}